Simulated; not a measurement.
{"series": "A molecule breaks one of its bonds on a bare surface (the surface: bare TiN(100))", "what_changes": "the etchant", "about": "These values are gathered from the members' own records, and the series may have further members that aren't given here. A pair of members is compared in the methods that have both. The methods disagree on it if two put it in opposite orders, each by more than any stated margin, and it's otherwise too close to tell if one is within that margin. Signs are counted likewise. A percentage is null where the mean size is within the margin. Agreement between methods doesn't show that they're right.", "quantities": [{"quantity": "the barrier from the lowest earlier minimum on the surface to the saddle, in eV", "methods_and_checks": ["Plane-wave PAW DFT on slabs in the DFT code, with no zero-point terms. A learned potential proposed the structures, r²SCAN+rVV10 converged them, and any other method is a single point on those. This sort of step hasn't been checked against measurements. Where 17 saddles from the same search were set against experiments, mostly for small molecules on silicon and metals, r²SCAN+rVV10's energy from the gas was off by 0.38 eV on average (70% of their mean size), and too low in 16. In a related check of 14 measured bonds of H, O, Cl and I atoms to metals, r²SCAN+rVV10 overbound by a mean 12% (28% in the four with a halogen), where RPBE erred by 5%. RPBE has no dispersion term, so can put a state that dispersion binds, as it does a large adsorbed molecule, far too high. The methods' agreement is therefore also counted without it."], "members": [{"member": "CCl₄", "note": "A path with no barrier was found. "}, {"member": "CF₄", "r²SCAN+rVV10": 0.92, "rev-vdW-DF2": 0.82, "RPBE": 0.94}, {"member": "CHF₃", "note": "Its own record lists a doubt.", "r²SCAN+rVV10": 0.91, "rev-vdW-DF2": 0.84, "RPBE": 0.92}, {"member": "CH₃Cl", "note": "Its own record lists a doubt.", "r²SCAN+rVV10": 0.41, "rev-vdW-DF2": 0.43, "RPBE": 0.45}, {"member": "CH₃F", "note": "Its own record lists a doubt.", "r²SCAN+rVV10": 0.66, "rev-vdW-DF2": 0.64, "RPBE": 0.63}, {"member": "ClF₃", "note": "A path with no barrier was found."}, {"member": "Cl₂", "note": "A path with no barrier was found."}, {"member": "NF₃", "note": "A path with no barrier was found."}, {"member": "O₂", "r²SCAN+rVV10": 0.23, "rev-vdW-DF2": 0.21, "RPBE": 0.18}, {"member": "O₃", "r²SCAN+rVV10": 0.06, "rev-vdW-DF2": 0.0, "RPBE": -0.02}, {"member": "SF₆", "note": "A path with no barrier was found."}, {"member": "XeF₂", "note": "A path with no barrier was found."}], "agreement": {"margin": 0.03, "all methods but RPBE": {"on_each_member's_sign": {"agree": 5, "disagree": 0, "too_close_to_tell": 1}, "on_each_pair's_order": {"agree": 14, "disagree": 0, "too_close_to_tell": 1}}, "all methods": {"on_each_member's_sign": {"agree": 5, "disagree": 0, "too_close_to_tell": 1}, "on_each_pair's_order": {"agree": 14, "disagree": 0, "too_close_to_tell": 1}}, "rev-vdW-DF2 against r²SCAN+rVV10": {"on_each_member's_sign": {"agree": 5, "disagree": 0, "too_close_to_tell": 1}, "on_each_pair's_order": {"agree": 14, "disagree": 0, "too_close_to_tell": 1}, "mean_difference": -0.0417, "mean_absolute_difference_as_percent_of_the_mean_size": 9.1, "mean_absolute_difference_in_changes_between_members_as_percent_of_their_mean_size": 12.0}, "RPBE against r²SCAN+rVV10": {"on_each_member's_sign": {"agree": 5, "disagree": 0, "too_close_to_tell": 1}, "on_each_pair's_order": {"agree": 14, "disagree": 0, "too_close_to_tell": 1}, "mean_difference": -0.015, "mean_absolute_difference_as_percent_of_the_mean_size": 7.2, "mean_absolute_difference_in_changes_between_members_as_percent_of_their_mean_size": 12.9}}}, {"quantity": "the largest rise on the whole way from the reactants to the products, any desorption included, in eV", "methods_and_checks": ["Plane-wave PAW DFT on slabs in the DFT code, with no zero-point terms. A learned potential proposed the structures, r²SCAN+rVV10 converged them, and any other method is a single point on those. This sort of step hasn't been checked against measurements. Where 17 saddles from the same search were set against experiments, mostly for small molecules on silicon and metals, r²SCAN+rVV10's energy from the gas was off by 0.38 eV on average (70% of their mean size), and too low in 16. In a related check of 14 measured bonds of H, O, Cl and I atoms to metals, r²SCAN+rVV10 overbound by a mean 12% (28% in the four with a halogen), where RPBE erred by 5%. RPBE has no dispersion term, so can put a state that dispersion binds, as it does a large adsorbed molecule, far too high. The methods' agreement is therefore also counted without it."], "members": [{"member": "CCl₄", "note": "No saddle was found. Its own record lists a doubt. ", "r²SCAN+rVV10": 0.0}, {"member": "CF₄", "r²SCAN+rVV10": 0.92, "rev-vdW-DF2": 0.82, "RPBE": 1.16}, {"member": "CHF₃", "note": "Its own record lists a doubt.", "r²SCAN+rVV10": 0.91, "rev-vdW-DF2": 0.84, "RPBE": 1.14}, {"member": "CH₃Cl", "note": "Its own record lists a doubt.", "r²SCAN+rVV10": 0.41, "rev-vdW-DF2": 0.43, "RPBE": 0.58}, {"member": "CH₃F", "note": "Its own record lists a doubt.", "r²SCAN+rVV10": 0.66, "rev-vdW-DF2": 0.64, "RPBE": 0.73}, {"member": "ClF₃", "note": "No saddle was found. Its own record lists a doubt.", "r²SCAN+rVV10": 0.0}, {"member": "Cl₂", "note": "No saddle was found. Its own record lists a doubt. Its path starts with one bond already parted, for which no saddle was located.", "r²SCAN+rVV10": 0.0}, {"member": "NF₃", "note": "A path with no barrier was found. The rise from the adsorbed complex is unknown."}, {"member": "O₂", "r²SCAN+rVV10": 0.23, "rev-vdW-DF2": 0.21, "RPBE": 0.18}, {"member": "O₃", "r²SCAN+rVV10": 0.06, "rev-vdW-DF2": 0.0, "RPBE": -0.02}, {"member": "SF₆", "note": "No saddle was found. Its own record lists a doubt.", "r²SCAN+rVV10": 0.0}, {"member": "XeF₂", "note": "No saddle was found. Its own record lists a doubt.", "r²SCAN+rVV10": 0.0}], "agreement": {"margin": 0.03, "all methods but RPBE": {"on_each_member's_sign": {"agree": 5, "disagree": 0, "too_close_to_tell": 1}, "on_each_pair's_order": {"agree": 14, "disagree": 0, "too_close_to_tell": 1}}, "all methods": {"on_each_member's_sign": {"agree": 5, "disagree": 0, "too_close_to_tell": 1}, "on_each_pair's_order": {"agree": 14, "disagree": 0, "too_close_to_tell": 1}}, "rev-vdW-DF2 against r²SCAN+rVV10": {"on_each_member's_sign": {"agree": 5, "disagree": 0, "too_close_to_tell": 1}, "on_each_pair's_order": {"agree": 14, "disagree": 0, "too_close_to_tell": 1}, "mean_difference": -0.0417, "mean_absolute_difference_as_percent_of_the_mean_size": 9.1, "mean_absolute_difference_in_changes_between_members_as_percent_of_their_mean_size": 12.0}, "RPBE against r²SCAN+rVV10": {"on_each_member's_sign": {"agree": 5, "disagree": 0, "too_close_to_tell": 1}, "on_each_pair's_order": {"agree": 14, "disagree": 0, "too_close_to_tell": 1}, "mean_difference": 0.0967, "mean_absolute_difference_as_percent_of_the_mean_size": 26.3, "mean_absolute_difference_in_changes_between_members_as_percent_of_their_mean_size": 38.5}}}, {"quantity": "the saddle's energy from the gas, in eV", "methods_and_checks": ["Plane-wave PAW DFT on slabs in the DFT code, with no zero-point terms. A learned potential proposed the structures, r²SCAN+rVV10 converged them, and any other method is a single point on those. This sort of step hasn't been checked against measurements. Where 17 saddles from the same search were set against experiments, mostly for small molecules on silicon and metals, r²SCAN+rVV10's energy from the gas was off by 0.38 eV on average (70% of their mean size), and too low in 16. In a related check of 14 measured bonds of H, O, Cl and I atoms to metals, r²SCAN+rVV10 overbound by a mean 12% (28% in the four with a halogen), where RPBE erred by 5%. RPBE has no dispersion term, so can put a state that dispersion binds, as it does a large adsorbed molecule, far too high. The methods' agreement is therefore also counted without it."], "members": [{"member": "CCl₄", "note": "A path with no barrier was found. "}, {"member": "CF₄", "r²SCAN+rVV10": 0.59, "rev-vdW-DF2": 0.62, "RPBE": 1.16}, {"member": "CHF₃", "note": "Its own record lists a doubt.", "r²SCAN+rVV10": 0.48, "rev-vdW-DF2": 0.56, "RPBE": 1.14}, {"member": "CH₃Cl", "note": "Its own record lists a doubt.", "r²SCAN+rVV10": -0.15, "rev-vdW-DF2": -0.02, "RPBE": 0.58}, {"member": "CH₃F", "note": "Its own record lists a doubt.", "r²SCAN+rVV10": 0.17, "rev-vdW-DF2": 0.26, "RPBE": 0.73}, {"member": "ClF₃", "note": "A path with no barrier was found."}, {"member": "Cl₂", "note": "A path with no barrier was found."}, {"member": "NF₃", "note": "A path with no barrier was found."}, {"member": "O₂", "r²SCAN+rVV10": -2.98, "rev-vdW-DF2": -2.84, "RPBE": -2.23}, {"member": "O₃", "r²SCAN+rVV10": -4.91, "rev-vdW-DF2": -4.35, "RPBE": -3.67}, {"member": "SF₆", "note": "A path with no barrier was found."}, {"member": "XeF₂", "note": "A path with no barrier was found."}], "agreement": {"margin": 0.03, "all methods but RPBE": {"on_each_member's_sign": {"agree": 5, "disagree": 0, "too_close_to_tell": 1}, "on_each_pair's_order": {"agree": 15, "disagree": 0}}, "all methods": {"on_each_member's_sign": {"agree": 5, "disagree": 1}, "on_each_pair's_order": {"agree": 14, "disagree": 0, "too_close_to_tell": 1}}, "rev-vdW-DF2 against r²SCAN+rVV10": {"on_each_member's_sign": {"agree": 5, "disagree": 0, "too_close_to_tell": 1}, "on_each_pair's_order": {"agree": 15, "disagree": 0}, "mean_difference": 0.172, "mean_absolute_difference_as_percent_of_the_mean_size": 11.1, "mean_absolute_difference_in_changes_between_members_as_percent_of_their_mean_size": 7.5}, "RPBE against r²SCAN+rVV10": {"on_each_member's_sign": {"agree": 5, "disagree": 1}, "on_each_pair's_order": {"agree": 14, "disagree": 0, "too_close_to_tell": 1}, "mean_difference": 0.752, "mean_absolute_difference_as_percent_of_the_mean_size": 48.6, "mean_absolute_difference_in_changes_between_members_as_percent_of_their_mean_size": 10.5}}}, {"quantity": "the reaction energy, in eV", "methods_and_checks": ["Plane-wave PAW DFT on slabs in the DFT code, with no zero-point terms. A learned potential proposed the structures, r²SCAN+rVV10 converged them, and any other method is a single point on those. This sort of step hasn't been checked against measurements. Where 17 saddles from the same search were set against experiments, mostly for small molecules on silicon and metals, r²SCAN+rVV10's energy from the gas was off by 0.38 eV on average (70% of their mean size), and too low in 16. In a related check of 14 measured bonds of H, O, Cl and I atoms to metals, r²SCAN+rVV10 overbound by a mean 12% (28% in the four with a halogen), where RPBE erred by 5%. RPBE has no dispersion term, so can put a state that dispersion binds, as it does a large adsorbed molecule, far too high. The methods' agreement is therefore also counted without it. A member's note names its product. In a plain one just one of the gas's bonds has parted, no halogen has taken the site of one of the surface's anions, and no two of those have bonded. A product that has reacted further can lie far lower, and so doesn't compare with plain ones."], "members": [{"member": "CCl₄", "note": "Its own record lists a doubt. Its path ends as CCl₃ (on 2 Ti) + Cl (on 1 Ti), where the CCl₃ is held only through its Cl, with no bond from its C to the surface. It's to the lowest product found, which is at another bond or site than the path. The path's own is -2.96 eV in r²SCAN+rVV10. The lowest product found with no other bond of the gas parted is CCl₃ (on 3 Ti) + Cl (on 1 Ti). Off the path, one of the potential's adsorbed complexes fell in DFT to CCl₂ (on 2 Ti) + 2 Cl (each on 1 Ti), for a lower reaction energy, of -4.71 eV in r²SCAN+rVV10, which includes any change in the surface's own bonds.", "r²SCAN+rVV10": -4.21, "rev-vdW-DF2": -3.6, "RPBE": -2.48}, {"member": "CF₄", "note": "Its path ends as CF₃ (on 2 Ti) + F (on 1 Ti).", "r²SCAN+rVV10": -2.58, "rev-vdW-DF2": -2.23, "RPBE": -1.62}, {"member": "CHF₃", "note": "Its own record lists a doubt. Its path ends as CHF₂ (on 2 Ti) + F (on 1 Ti). It's to the lowest product found, which is at another bond or site than the path. The path's own is -2.24 eV in r²SCAN+rVV10. The lowest product found with no other bond of the gas parted is another form of CHF₂ (on 2 Ti) + F (on 1 Ti).", "r²SCAN+rVV10": -2.34, "rev-vdW-DF2": -1.94, "RPBE": -1.3}, {"member": "CH₃Cl", "note": "Its own record lists a doubt. Its path ends as CH₃ (on 1 Ti) + Cl (on 1 Ti). It's to the lowest product found, which is at another bond or site than the path. The path's own is -2.25 eV in r²SCAN+rVV10. The lowest product found with no other bond of the gas parted is another form of CH₃ (on 1 Ti) + Cl (on 1 Ti).", "r²SCAN+rVV10": -2.36, "rev-vdW-DF2": -1.87, "RPBE": -1.37}, {"member": "CH₃F", "note": "Its own record lists a doubt. Its path ends as CH₃ (on 1 Ti) + F (on 1 Ti). It's to the lowest product found, which is at another bond or site than the path. The path's own is -2.48 eV in r²SCAN+rVV10. The lowest product found with no other bond of the gas parted is another form of CH₃ (on 1 Ti) + F (on 1 Ti).", "r²SCAN+rVV10": -2.58, "rev-vdW-DF2": -2.1, "RPBE": -1.73}, {"member": "ClF₃", "note": "Its own record lists a doubt. The value isn't for a plain product, since three of the gas's bonds have parted. A separate search gave no usable product with just one of the gas's bonds parted. Its path ends as Cl (on 1 Ti) + 3 F (each on 1 Ti). It's to the lowest product found, which is at another bond or site than the path. The path's own is -13.80 eV in r²SCAN+rVV10. The lowest product found with the same fragments as the path's end is another form of Cl (on 1 Ti) + 3 F (each on 1 Ti).", "r²SCAN+rVV10": -14.14, "rev-vdW-DF2": -12.8, "RPBE": -12.27}, {"member": "Cl₂", "note": "Its own record lists a doubt. Its path ends as 2 Cl (each on 1 Ti). It's to the lowest product found, which is at another bond or site than the path. The path's own is -5.49 eV in r²SCAN+rVV10. The lowest product found is another form of 2 Cl (each on 1 Ti).", "r²SCAN+rVV10": -5.66, "rev-vdW-DF2": -4.99, "RPBE": -4.5}, {"member": "NF₃", "note": "Its own record lists a doubt. Its path ends as 2 F (each on 1 Ti) + NF (on 2 Ti). That has reacted further, for -7.51 eV in r²SCAN+rVV10, and the value is to the lowest product found that hasn't. The lowest product found with no other bond of the gas parted is F (on 1 Ti) + NF₂ (on 2 Ti).", "r²SCAN+rVV10": -5.0, "rev-vdW-DF2": -4.48, "RPBE": -3.79}, {"member": "O₂", "note": "Its path ends as 2 O (each on 1 Ti). It's to the lowest product found, which is at another bond or site than the path. The path's own is -6.16 eV in r²SCAN+rVV10. The lowest product found is another form of 2 O (each on 1 Ti).", "r²SCAN+rVV10": -6.43, "rev-vdW-DF2": -5.94, "RPBE": -5.7}, {"member": "O₃", "note": "Its path ends as O (on 1 Ti) + O₂ (on 2 Ti). It's to the lowest product found, which is at another bond or site than the path. The path's own is -8.03 eV in r²SCAN+rVV10. The lowest product found with no other bond of the gas parted is another form of O (on 1 Ti) + O₂ (on 2 Ti).", "r²SCAN+rVV10": -8.21, "rev-vdW-DF2": -7.3, "RPBE": -6.7}, {"member": "SF₆", "note": "Its own record lists a doubt. The value isn't for a plain product, since three of the gas's bonds have parted. A separate search gave no usable product with just one of the gas's bonds parted. Its path ends as 2 F (each on 1 Ti) + SF₄ (on 1 Ti), where S105–F108 is stretched by over a fifth, where the SF₄ is held only through its F, with no bond from its S to the surface. It's to the lowest product found, which has other fragments than the path's end. The path's own is -5.77 eV in r²SCAN+rVV10. The lowest product found in which three of the gas's bonds have parted is 3 F (each on 1 Ti) + SF₃ (on 3 Ti), where the SF₃ is held only through its F.", "r²SCAN+rVV10": -8.74, "rev-vdW-DF2": -8.35, "RPBE": -7.43}, {"member": "XeF₂", "note": "Its own record lists a doubt. The value isn't for a plain product, since two of the gas's bonds have parted. A separate search gave no usable product with just one of the gas's bonds parted. Its path ends as 2 F (each on 1 Ti) + Xe (near the surface, with no covalent bond to it).", "r²SCAN+rVV10": -8.19, "rev-vdW-DF2": -7.34, "RPBE": -6.78}], "agreement": {"margin": 0.03, "all methods but RPBE": {"on_each_member's_sign": {"agree": 12, "disagree": 0}, "on_each_pair's_order": {"agree": 63, "disagree": 0, "too_close_to_tell": 3}}, "all methods": {"on_each_member's_sign": {"agree": 12, "disagree": 0}, "on_each_pair's_order": {"agree": 63, "disagree": 2, "too_close_to_tell": 1}}, "rev-vdW-DF2 against r²SCAN+rVV10": {"on_each_member's_sign": {"agree": 12, "disagree": 0}, "on_each_pair's_order": {"agree": 63, "disagree": 0, "too_close_to_tell": 3}, "mean_difference": 0.625, "mean_absolute_difference_as_percent_of_the_mean_size": 10.6, "mean_absolute_difference_in_changes_between_members_as_percent_of_their_mean_size": 7.7}, "RPBE against r²SCAN+rVV10": {"on_each_member's_sign": {"agree": 12, "disagree": 0}, "on_each_pair's_order": {"agree": 63, "disagree": 0, "too_close_to_tell": 3}, "mean_difference": 1.23, "mean_absolute_difference_as_percent_of_the_mean_size": 21.0, "mean_absolute_difference_in_changes_between_members_as_percent_of_their_mean_size": 10.4}}}, {"quantity": "the adsorption energy, in eV", "methods_and_checks": ["Plane-wave PAW DFT on slabs in the DFT code, with no zero-point terms. A learned potential proposed the structures, r²SCAN+rVV10 converged them, and any other method is a single point on those. This sort of step hasn't been checked against measurements. Where 17 saddles from the same search were set against experiments, mostly for small molecules on silicon and metals, r²SCAN+rVV10's energy from the gas was off by 0.38 eV on average (70% of their mean size), and too low in 16. In a related check of 14 measured bonds of H, O, Cl and I atoms to metals, r²SCAN+rVV10 overbound by a mean 12% (28% in the four with a halogen), where RPBE erred by 5%. RPBE has no dispersion term, so can put a state that dispersion binds, as it does a large adsorbed molecule, far too high. The methods' agreement is therefore also counted without it."], "members": [{"member": "CF₄", "r²SCAN+rVV10": -0.32, "rev-vdW-DF2": -0.2, "RPBE": 0.22}, {"member": "CHF₃", "note": "Its own record lists a doubt.", "r²SCAN+rVV10": -0.43, "rev-vdW-DF2": -0.28, "RPBE": 0.22}, {"member": "CH₃Cl", "note": "Its own record lists a doubt.", "r²SCAN+rVV10": -0.55, "rev-vdW-DF2": -0.46, "RPBE": 0.13}, {"member": "CH₃F", "note": "Its own record lists a doubt.", "r²SCAN+rVV10": -0.5, "rev-vdW-DF2": -0.38, "RPBE": 0.09}, {"member": "NF₃", "note": "Its own record lists a doubt.", "r²SCAN+rVV10": -0.51, "rev-vdW-DF2": -0.39, "RPBE": 0.16}, {"member": "O₂", "r²SCAN+rVV10": -3.21, "rev-vdW-DF2": -3.04, "RPBE": -2.41}, {"member": "O₃", "r²SCAN+rVV10": -4.97, "rev-vdW-DF2": -4.36, "RPBE": -3.65}], "agreement": {"margin": 0.03, "all methods but RPBE": {"on_each_member's_sign": {"agree": 7, "disagree": 0}, "on_each_pair's_order": {"agree": 20, "disagree": 0, "too_close_to_tell": 1}}, "all methods": {"on_each_member's_sign": {"agree": 2, "disagree": 5}, "on_each_pair's_order": {"agree": 17, "disagree": 1, "too_close_to_tell": 3}}, "rev-vdW-DF2 against r²SCAN+rVV10": {"on_each_member's_sign": {"agree": 7, "disagree": 0}, "on_each_pair's_order": {"agree": 20, "disagree": 0, "too_close_to_tell": 1}, "mean_difference": 0.197, "mean_absolute_difference_as_percent_of_the_mean_size": 13.2, "mean_absolute_difference_in_changes_between_members_as_percent_of_their_mean_size": 8.6}, "RPBE against r²SCAN+rVV10": {"on_each_member's_sign": {"agree": 2, "disagree": 5}, "on_each_pair's_order": {"agree": 17, "disagree": 1, "too_close_to_tell": 3}, "mean_difference": 0.75, "mean_absolute_difference_as_percent_of_the_mean_size": 50.0, "mean_absolute_difference_in_changes_between_members_as_percent_of_their_mean_size": 14.3}}}]}